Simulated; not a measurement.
{"formula": "Ca8Mg2Ni", "space_group": "C2/m", "property": "plasma frequency and Fermi velocity", "method": {"name": "r²SCAN", "program": "The DFT code and BoltzTraP2 26.3.1", "known_error": "In our tests on 28 metals, its plasma frequencies missed the measured ones by 13% in the median and were mostly too high, most of all in the magnets Fe and FeSn, at 1.7 and 2.6 times the measured."}, "notes": ["BoltzTraP2 interpolated the bands from 9976 irreducible k-points. The sums over the Fermi surface are at 300 K, without spin–orbit coupling. The plasma frequency is Drude's, unscreened. All electrons are taken to have one mean free path λ, which isn't calculated. Correlations that make electrons heavier are left out.", "These are the figures of the magnetic order that is given, and can change much with that order."], "caution": "The crystal's structure or ground state is in some doubt; see the notes after the results.", "structure": {"cell": {"a": 19.047, "b": 5.814, "c": 7.21, "beta": 110.61}, "sites": [["Ca", "4i", 0.0918, 0, 0.4034], ["Ca", "4i", 0.1367, 0, 0.9436], ["Ca", "4i", 0.2943, 0, 0.7258], ["Ca", "4i", 0.4867, 0, 0.2178], ["Mg", "4i", 0.3188, 0, 0.282], ["Ni", "2a", 0, 0, 0]], "relaxed_in": "r²SCAN", "starting_structure": "a calculated one from the Alexandria database"}, "values": {"plasma_frequency_eV": 2.96, "rms_fermi_velocity_1e5_m_per_s": 3.47, "resistivity_times_mean_free_path_1e-16_ohm_m2": 21.3, "lowest_plasma_frequency_eV": 2.87, "highest_plasma_frequency_eV": 3.04, "resistivity_times_mean_free_path_along_best_axis_1e-16_ohm_m2": 19.5, "resistivity_times_mean_free_path_along_worst_axis_1e-16_ohm_m2": 23.4, "spin_polarisation_of_current_percent": 2}, "ground_state": {"method": "r²SCAN", "program": "dft", "energy_above_hull_meV_per_atom": 69, "magnetic_order": "ferrimagnetic", "kind_of_order_is_decided_in_this_method": false}, "notes_on_the_results": {"notes": ["The plasma frequency is 3.04 eV along b, 2.97 at 4° from [10−1] and 2.87 at 21° from the normal to the ab plane, with a root mean square of 2.96.", "The resistivity times λ is 19.5 × 10⁻¹⁶ Ω m² along b, 21.5 at 15° from a and 23.4 at 15° from the normal to the ab plane, with a harmonic mean of 21.3.", "The mean plasma frequency is 2.08 eV for the spin of the positive moments and 2.11 eV for the spin of the negative moments, which add in squares. In these sums the two spins have 0.44 and 0.50 states per eV and atom, with root-mean-square velocities of 3.56 and 3.40 × 10⁵ m/s. With one relaxation time, the current's spin polarisation is 2%, in favour of the spin of the negative moments.", "The remaining notes are on the crystal's structure and ground state.", "The magnetic order is undecided, since the lowest states are too close to rank with confidence. DFT often gives a metal weak moments that the real one lacks, so this one's may not be real."]}, "run_times": {"this_property": ["r²SCAN single point with band energies, 26 runs (11 atoms, 243 k-points, spin-polarised): from 64 s (bands at 58 k-points) to 2.0 min (bands at 770 k-points) on 16 vCPUs (AMD EPYC), summing to 40 min.", "BoltzTraP2, band interpolation and Boltzmann transport, 4 runs (11 atoms): from 4 s (18 bands, 58 irreducible k-points) to 15 s (20 bands, 1,214 irreducible k-points) on 4 vCPUs (AMD EPYC), summing to 32 s.", "BoltzTraP2, band interpolation and Boltzmann transport, 2 runs (11 atoms, 20 bands): 40 s (3,851 irreducible k-points) and 9.0 min (9,976 irreducible k-points) on 32 vCPUs (AMD EPYC).", "Together these used 16 vCPU-hours."]}}